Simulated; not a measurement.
{"formula": "ScIrSb", "space_group": "Pnma", "property": "electric field gradients and quadrupole couplings", "method": {"name": "r²SCAN", "program": "dft", "known_error": "These runs use's own PAW data, which differ from the ground state's."}, "notes": ["The gradients are for atoms at rest. Vzz is the tensor's principal value of largest size. A coupling is the size of eQVzz/h, for the isotope's tabulated quadrupole moment Q (Stone, IAEA, INDC(NDS)-0833, 2021).", "Spin–orbit coupling is left out, which can move the gradients at and beside Ir and Sb. In our tests it moved some heavy elements' by next to nothing, and Bi's in Bi₂Se₃ by over half."], "caution": "Some of these results are doubtful; see the notes after them.", "values": {"sites": {"Sc": {"Vzz_1e21_V_per_m2": -0.29, "asymmetry": 0.24, "isotope": "45Sc", "quadrupole_coupling_size_MHz": 1.52, "highest_NQR_line_MHz": 0.324}, "Ir": {"Vzz_1e21_V_per_m2": 10.2, "asymmetry": 0.11, "Vzz_axis": "at 57° to its shortest bond (to Sb)", "isotope": "191Ir", "quadrupole_coupling_size_MHz": 202, "highest_NQR_line_MHz": 101}, "Sb": {"Vzz_1e21_V_per_m2": 8.45, "asymmetry": 0.3, "isotope": "121Sb", "quadrupole_coupling_size_MHz": 111, "highest_NQR_line_MHz": 32.7}}}, "structure": {"cell": {"a": 6.832, "b": 4.365, "c": 7.805}, "sites": [["Sc", "4c", 0.0066, 0.25, 0.1891], ["Ir", "4c", 0.2843, 0.25, 0.915], ["Sb", "4c", 0.18, 0.25, 0.5942]], "relaxed_in": "r²SCAN", "starting_structure": "a calculated one from the Alexandria database"}, "ground_state": {"method": "r²SCAN", "program": "dft", "energy_above_hull_meV_per_atom": 87, "magnetic_order": "none"}, "notes_on_the_results": {"notes": ["Among the atoms of Ir, Vzz lies along 2 different directions.", "By Löwdin's projections in the DFT code, Ir's d orbitals hold 8.28 electrons, and dxy + dx²−y² − (dxz + dyz)/2 − dz² is −0.04, with z along the axis of Vzz. These counts move charge from anions to cations, so they compare only between sites with like neighbours, and to about 0.03 electron. A positive imbalance makes Vzz more positive, but uneven p orbitals, which aren't counted, often outweigh it.", "The gradient at Ir is less sure than the known error says.", "At Sc and Sb, a coarser mesh of k-points may change the gradient by up to a quarter, or by 0.04 × 10²¹ V/m² where it is small.", "The remaining notes are on the crystal's structure and ground state.", "The crystal lies 87 meV per atom above another structure of this formula, one from OQMD in space group F-43m."]}, "run_times": {"this_property": ["r²SCAN single point with electric field gradients (12 atoms, 792 k-points): 56 s on 4 vCPUs (Intel Xeon).", "r²SCAN single point with electric field gradients on a coarser k-mesh as a check (12 atoms, 400 k-points): 41 s on 4 vCPUs (Intel Xeon).", "r²SCAN single point (12 atoms, 400 k-points): 8 s on 16 vCPUs (AMD EPYC).", "Together these used 8.6 vCPU-minutes."]}}